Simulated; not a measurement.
{"formula": "Sr2Cr3O8", "space_group": "P-1", "property": "electronic permittivity and Born charges", "method": {"name": "HSE06 perturbation theory, with the ions held, on the structure from r²SCAN+U (U = 1 eV on Cr), in its magnetic order", "program": "dft", "known_error": "In our tests of HSE06 on 15 magnetic insulators, beside four in which it gave no value or didn't finish, the electronic permittivity was typically 6% from the measured one, and no crystal's mean error was much over 10%, except in two compounds of Eu, whose values were 20 and 51% too high."}, "notes": ["The indices and the reflectance, at normal incidence, hold well below the gap and above the vibrations, and the polarisability is by Clausius and Mossotti's relation. A single permittivity is a mean over directions, and the single index and the reflectance follow from the mean electronic permittivity. The principal indices are listed lowest first, and the birefringence is their spread.", "Tensors have x along a and y in the plane of a and b, and a Born tensor is that of the atom at its site's listed position, with a row for each direction of the field. An element's sites are numbered in the structure's order.", "The structure's stability wasn't tested in HSE06.", "The remaining notes are on the crystal's structure and ground state.", "r²SCAN+U can choose the wrong magnetic order, or give one to a crystal that really has none.", "With a U, an order of the d orbitals can distort a crystal far more than it really does."], "caution": "Some of these results are doubtful; see the notes after them.", "structure": {"cell": {"a": 5.065, "b": 5.984, "c": 6.46, "alpha": 63.52, "beta": 72.38, "gamma": 89.98}, "sites": [["Sr", "2i", 0.1762, 0.7194, 0.5519], ["Cr", "1a", 0, 0, 0], ["Cr", "2i", 0.4895, 0.2609, 0.9973], ["O", "2i", 0.1106, 0.6963, 0.1743], ["O", "2i", 0.1231, 0.121, 0.1923], ["O", "2i", 0.4017, 0.0902, 0.8114], ["O", "2i", 0.4806, 0.5845, 0.796]], "relaxed_in": "r²SCAN+U (U = 1 eV on Cr)", "starting_structure": "a guess, made by putting other elements into a known structure and scaling its cell"}, "values": {"electronic_permittivity": 4.78, "refractive_index": 2.19, "principal_refractive_indices": [1.894, 2.281, 2.354], "birefringence": 0.46, "reflectance_below_the_gap": 0.139, "electronic_polarisability_Å3_per_formula_unit": 21.9, "electronic_permittivity_tensor": [[5.25, -0.12, -0.01], [-0.12, 5.39, -0.43], [-0.01, -0.43, 3.69]], "born_charges_e": [{"site": "Sr", "mean": 2.73, "tensor": [[2.26, -0.1, -0.11], [-0.1, 2.23, -0.42], [-0.04, -0.04, 3.71]]}, {"site": "Cr1", "mean": 4.87, "tensor": [[7.23, -0.43, 2.51], [0.05, 5.16, 0.03], [0.8, -0.64, 2.22]]}, {"site": "Cr2", "mean": 4.06, "tensor": [[4.37, 0.34, -1.09], [0.22, 5.6, -0.45], [-0.51, -0.51, 2.22]]}, {"site": "O1", "mean": -2.41, "tensor": [[-3.09, 0.8, -0.29], [0.82, -2.34, 0.65], [-0.01, 0.67, -1.8]]}, {"site": "O2", "mean": -2.38, "tensor": [[-3.11, -0.75, 0.41], [-0.99, -2.11, -0.32], [0.47, -0.23, -1.94]]}, {"site": "O3", "mean": -2.24, "tensor": [[-2.62, -0.1, 0.32], [-0.08, -2.5, -0.03], [0.25, 0.07, -1.61]]}, {"site": "O4", "mean": -2.19, "tensor": [[-1.42, 0.03, -0.48], [0.11, -3.45, 0.56], [-0.56, 0.36, -1.69]]}]}, "ground_state": {"method": "r²SCAN+U", "program": "dft", "energy_above_hull_meV_per_atom": 85, "magnetic_order": "ferromagnetic", "kind_of_order_is_decided_in_this_method": false}, "notes_on_the_results": {"notes": ["Where the gap without exact exchange is narrow or closed, as it is here, HSE06's electronic permittivity can be far off.", "The remaining notes are on the crystal's structure and ground state.", "The crystal's relaxation began in space group C2/m with 13 atoms in the primitive cell, and didn't keep that symmetry.", "The magnetic order is undecided, since the lowest states are too close to rank with confidence.", "The gap depends on the order: in r²SCAN+U and on the same k-points, another state, with opposed spins and no net moment, has a gap that is 0.16 eV wider.", "In our tests on oxides of tetravalent or pentavalent Cr, so narrow a gap in r²SCAN with a U was typically a quarter of HSE06's. So it may be several times too narrow, though the only one that we could set against measurement was too wide."]}, "run_times": {"this_property": ["HSE06 single point (13 atoms, 64 k-points, spin-polarised): 4.9 min on 16 vCPUs (Intel Xeon).", "HSE06 DFPT permittivity and Born charges with their ground state (13 atoms, 64 k-points, further k-points of its own for the field's response, spin-polarised): 10 min on 32 vCPUs (Intel Xeon).", "Together these used 6.7 vCPU-hours."]}}